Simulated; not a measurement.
{"formula": "KH", "space_group": "Fm-3m", "property": "surface energy and band edges", "of": {"face": "(1 1 0)", "termination": "half a plane of KH, with KH at 2.00 Å beneath it as cut"}, "method": {"name": "r²SCAN on a slab, with HSE06 for the band edges that are marked so", "program": "dft", "known_error": "In our tests on ten faces, ionisation energies were on average 0.4 eV off in HSE06 and 0.8 in r²SCAN, and up to 1.1 and 1.7 too low (MgO), and seven faces' affinities 0.3 and 0.4 eV off on average, and up to 0.9 and 1.2; the surface energy is untested."}, "notes": ["The band edges are the crystal's own, and leave out the face's states in the gap.", "The cut leaves half of one plane on each side, and a face that ends in a whole plane can have very different values.", "The cut breaks 17.7 K–H (2.83 Å) bonds per nm², for the two new faces together.", "The slab is bare and stoichiometric. A learned potential (PET-OMat) chose its cut and starting positions, from which r²SCAN relaxed it, with its middle held. A reconstruction may have been missed.", "The remaining notes are on the crystal's structure and ground state.", "The gap in r²SCAN is typically 20 to 30% too narrow, by our tests."], "caution": "The crystal's structure or ground state is in some doubt; see the notes after the results.", "values": {"surface_energy_J_per_m2": 0.27, "ionisation_energy_eV": 4.13, "electron_affinity_eV": 0.25, "ionisation_energy_hse06_eV": 4.59, "electron_affinity_hse06_eV": 0.1, "filled_surface_states_above_valence_top_eV": 0.13, "tensile_surface_stress_averaged_over_directions_N_per_m": 0.1, "outer_atoms_move_out_from_slab_middle_A": {"K": -0.15, "H": -0.17}}, "structure": {"cell": {"a": 5.658}, "sites": [["K", "4a", 0, 0, 0], ["H", "4b", 0.5, 0.5, 0.5]], "relaxed_in": "r²SCAN", "starting_structure": "a measured one from the Crystallography Open Database", "slab": {"atoms": 44, "thickness_A": 22.0, "surface_cell": {"a": 5.66, "b": 8.0, "gamma": 90.0}}}, "ground_state": {"method": "r²SCAN", "program": "dft", "energy_above_hull_meV_per_atom": 0, "magnetic_order": "none"}, "notes_on_the_results": {"notes": ["Another cut of this face gives 0.34 J/m².", "The remaining notes are on the crystal's structure and ground state.", "Learned potentials relaxed some other structures of this formula and put them higher, and DFT didn't calculate them, so one may still be lower."]}, "run_times": {"this_property": ["The learned potential PET-OMat, first guess at the structure, which DFT may not use (2 atoms): 8 s on 4 vCPUs (AMD EPYC).", "The learned potential PET-OMat, screening and relaxations of candidate slabs, 3 runs (at most 128 atoms): from 22 s (1 face) to 40 s (7 faces) on 16 vCPUs (AMD EPYC), summing to 93 s.", "r²SCAN relaxation in a fixed cell, 5 runs (cell with vacuum): from 10 s (16 atoms, 16 k-points, 2 steps) to 30 s (24 atoms, 9 k-points, 4 steps) on 4 vCPUs, summing to 98 s.", "r²SCAN relaxation in a fixed cell, 5 runs (cell with vacuum): from 8 s (22 atoms, 12 k-points, 2 steps) to 27 s (64 atoms, 6 k-points, 3 steps) on 16 vCPUs (AMD EPYC), summing to 80 s.", "r²SCAN single point, 16 runs: from 2 s (4 atoms, 144 k-points) to 26 s (32 atoms, 12 k-points, cell with vacuum) on 4 vCPUs, summing to 2.9 min.", "r²SCAN single point, 4 runs (cell with vacuum): from 10 s (32 atoms, 16 k-points) to 25 s (64 atoms, 8 k-points) on 16 vCPUs (AMD EPYC), summing to 69 s.", "r²SCAN single point with band energies, 5 runs (cell with vacuum): from 9 s (16 atoms, 25 k-points, bands at 23 k-points) to 54 s (64 atoms, 8 k-points, bands at 18 k-points) on 16 vCPUs (AMD EPYC), summing to 2.1 min.", "r²SCAN single point with band energies (2 atoms, 5×5×5 k-mesh, bands at 1 k-point): 4 s on 4 vCPUs (AMD EPYC).", "HSE06 single point with band energies (2 atoms, 5×5×5 k-mesh, bands at 1 k-point): 4 s on 16 vCPUs (AMD EPYC).", "HSE06 single point, 5 runs (cell with vacuum): from 7 s (12 atoms, 9 k-points) to 36 s (48 atoms, 3 k-points) on 16 vCPUs (AMD EPYC), summing to 1.8 min.", "Together these used 2.4 vCPU-hours.", "These runs were for 5 cuts of its faces together."]}}